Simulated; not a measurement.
{"what": "The passage of one Cl atom through monolayer h-BN with a divacancy.", "series": ["Non-metal atoms through monolayer h-BN with a divacancy (the atom changes)", "Cl atoms through openings in monolayer h-BN (the opening changes)", "Cl atoms through sheets with a divacancy (the sheet changes)"], "method": "Plane-wave PAW DFT in VASP 6.6.1, with Gaussian smearing of 0.01 eV, and a correction of the energy for the cell's dipole. Structures, and every value that names no other method, are from r²SCAN+rVV10 on Γ alone, at its own lattice constant. Structures, paths and vibrations are on quicker settings (450 eV, coarser grids and softer datasets), and the values under energies are single points at 500 eV. At each minimum and top the next lower total moment was tried too. So was the next higher, if the free guest and the empty sheet have that much, if moments were opposed, or if the gap for turning a spin was under 1.2 eV. Where a low-lying state had two or more unpaired electrons on separate atoms, one start with those opposed was tried as well. The values of HSE06+D3(BJ), rev-vdW-DF2, RPBE+D3(0) are single points at those structures, from r²SCAN+rVV10's lowest spin state and any of another total within 0.4 eV, and not their own minima or saddles. D3 is added by the library dftd3, with no three-body term. The periodic cell is neutral, with one guest, and the sheet free-standing, with no substrate or field. Spin is collinear, with no spin–orbit coupling. Energies are static, with no zero-point or thermal terms, except where they say so.", "search": "The learned potential PET-MAD-S 1.6 proposed the structures: it dropped the atom on up to ten spots of each face (or of one, where they're alike) and put it at 16 random places in the sheet, all within 2.5 Å of the defect's middle, and relaxed 9 ways through, of which 1 had its minima relaxed in DFT. The minima and tops given here were then relaxed in r²SCAN+rVV10, with every atom free and the cell fixed, by our own optimiser. A hop's images were roughly relaxed across it, each with a spring to its proposed place, and its saddle was then converged with no spring. A saddle's order was tested only in the guest's own vibrations. The atom was also dropped into the widest channel in r²SCAN+rVV10 itself, and straight over the potential's best landing if that lay within the sheet and no other drop had reached it. The path is the lowest over all those hops, which may be joined through copies by symmetry. Hops that looked far lower than the highest weren't climbed. No path was tried on which the atom stays behind in place of one of the sheet's, or carries one away, so a lower route may exist.", "lab_check": "This kind missed its only measured barrier: r²SCAN+rVV10 gives 4.2 eV for H through flat graphene, four times the 1.0 eV that one lab infers for it (Sun et al., arXiv:1912.09220), perhaps of another process. H's binding to graphene is within 3% of a value inferred from its lifetime on graphite, and Si's bond in graphene's vacancy within 4% of its imaged length. Six of seven observed sites or moments are right. The exception is H on h-BN, which is seen on B in a thin film, and here rests unbonded. Nothing is checked for the chalcogenides, or for a barrier at a defect.", "known_errors": "The search can miss a lower path or minimum. Two random cases that were searched again, harder and from another seed, gave the same within 1 meV, which is too few to say how often. The cell's size is still untested for atoms. The other functionals are at the main one's lattice constant, so part of their spread is strain. In graphene and h-BN, RPBE gains about 0.8 eV for each Å by which the sheet's bonds lengthen in all, which can be most of a low barrier, and rev-vdW-DF2 a third of that. ", "definitions": "A minimum counts if the guest has pulled none of the sheet's atoms from its place and lies within 3.3 Å of the defect's axis, or else only where no other was found. A landing is the lowest such one that an atom dropped from that side relaxed into, which can lie within the sheet, or any lower one on the paths at over 0.5 Å from the middle on that side, if the way from there has the same top. A barrier is the path's top over that landing, so it leaves out the energy to get away again afterwards. The binding energy is the free atom's and the empty sheet's, less that of the deepest minimum that counts, which needn't lie on the path. A height is over the sheet's middle plane, as that lies about the atom. ", "empty_sheet": {"cell": "B35N35", "lattice_constant_A": 2.498, "faces_are_alike": true, "widest_straight_channel_radius_to_the_nuclei_A": 1.8, "buckling_A": 0.03, "cell_moment_muB": 0, "gap_between_the_cells_levels_at_Γ_eV": {"r²SCAN+rVV10": 2.36, "HSE06+D3(BJ)": 3.51}, "about": "It was relaxed from the lowest form that an earlier search, in our DFT code, had found from starts near the plain cut. One whose atoms have hopped to other sites could be lower.", "largest_move_as_the_opening_relaxed_A": 0.34}, "free_atom_moment_muB": {"r²SCAN+rVV10": 1.0, "HSE06+D3(BJ)": 1.0, "rev-vdW-DF2": 1.0, "RPBE+D3(0)": 1.0}, "outcome": "In r²SCAN+rVV10 the top lies 3.7 eV under the free atom, so the barrier and any rate are only those of moving between two bound sites, and not of getting free. In r²SCAN+rVV10 the opening holds the atom 3.9 eV more tightly than the perfect sheet's face does, so getting away costs more than passing.", "energies": {"barrier_from_above_eV": {"r²SCAN+rVV10": 0.8, "HSE06+D3(BJ)": 0.74, "rev-vdW-DF2": 0.82, "RPBE+D3(0)": 1.01}, "binding_energy_eV": {"r²SCAN+rVV10": 4.53, "HSE06+D3(BJ)": 4.5, "rev-vdW-DF2": 4.08, "RPBE+D3(0)": 3.76}, "top_over_the_free_atom_eV": {"r²SCAN+rVV10": -3.73, "HSE06+D3(BJ)": -3.77, "rev-vdW-DF2": -3.26, "RPBE+D3(0)": -2.75}, "deepest_minimum_over_half_a_molecule_of_Cl₂_eV": {"r²SCAN+rVV10": -3.24, "HSE06+D3(BJ)": -3.19, "rev-vdW-DF2": -2.66, "RPBE+D3(0)": -2.46}, "top_over_half_a_molecule_of_Cl₂_eV": {"r²SCAN+rVV10": -2.44, "HSE06+D3(BJ)": -2.45, "rev-vdW-DF2": -1.84, "RPBE+D3(0)": -1.45}, "deepest_minimum_over_an_adatom_on_the_perfect_sheet_eV": {"r²SCAN+rVV10": -3.89, "HSE06+D3(BJ)": -4.0, "rev-vdW-DF2": -3.33, "RPBE+D3(0)": -3.15}, "top_over_an_adatom_on_the_perfect_sheet_eV": {"r²SCAN+rVV10": -3.1, "HSE06+D3(BJ)": -3.27, "rev-vdW-DF2": -2.52, "RPBE+D3(0)": -2.13}}, "agreement": {"barrier_from_above": "The 4 functionals span 0.27 eV (34% of r²SCAN+rVV10's value), and agree on the sign.", "binding_energy": "The 4 functionals span 0.77 eV (17% of r²SCAN+rVV10's value), and agree on the sign.", "top_over_the_free_atom": "The 4 functionals span 1.02 eV (27% of r²SCAN+rVV10's value), and agree on the sign.", "note": "At the top the sheet's bonds are 0.27 Å shorter in all than at the landing. By a fit across our cases, that alone raises RPBE+D3(0)'s value by about 0.2 eV, as the sheet isn't at its own lattice constant, so the spread here isn't that of the fully relaxed methods."}, "the_guest's_vibrations_per_cm": {"about": "Harmonic, and negative where imaginary. The sheet is held still, so the top's lowest, which is taken as the one along the path, can be real. Those under about 100, or 200 for H, are within the noise.", "at_the_landing_from_above": [158, 350, 354], "at_the_top": [-92, 442, 497]}, "what_zero_point_energy_would_add_to_the_barrier_eV": 0.0, "rates": {"about": "Passages a second of an atom at the upper landing, by harmonic transition-state theory with no tunnelling: the prefactor times exp(−barrier/kT). The prefactor has only the guest's own vibrations and zero-point energy, with the sheet held still and soft or imaginary modes taken as at least 50 cm⁻¹, so it's rough, by a factor of ten or more. It leaves out getting away on the far side, and the atom's leaving, pairing or etching the sheet by easier ways.", "at_25_C": {"log10_of_the_prefactor_per_s": 12.4, "log10_of_the_rate_per_s": {"r²SCAN+rVV10": -1.2, "HSE06+D3(BJ)": -0.1, "rev-vdW-DF2": -1.5, "RPBE+D3(0)": -4.7}, "spread_in_decades": 4.6}, "at_400_C": {"log10_of_the_prefactor_per_s": 12.4, "log10_of_the_rate_per_s": {"r²SCAN+rVV10": 6.4, "HSE06+D3(BJ)": 6.9, "rev-vdW-DF2": 6.3, "RPBE+D3(0)": 4.9}, "spread_in_decades": 2.0}}, "landing_from_above": {"height_A": 1.2, "nearest_neighbours_A": {"B": [1.87, 1.87]}, "moment_in_the_guest's_paw_sphere_muB": 0.0, "guest_bader_charge_e": -0.69, "largest_move_of_a_sheet_atom_A": 0.72, "sheet_bonds_opened": ["B–B from 1.94 to 2.83 Å"], "cell_moment_muB": {"r²SCAN+rVV10": 1.0, "HSE06+D3(BJ)": 1.0, "rev-vdW-DF2": 1.0, "RPBE+D3(0)": 1.0}, "gap_between_the_cells_levels_at_Γ_eV": {"r²SCAN+rVV10": 1.85, "HSE06+D3(BJ)": 2.69}}, "top_of_the_path": {"height_A": 0.0, "nearest_neighbours_A": {"B": [1.76, 1.76]}, "moment_in_the_guest's_paw_sphere_muB": 0.0, "guest_bader_charge_e": -0.75, "largest_move_of_a_sheet_atom_A": 0.6, "sheet_bonds_opened": ["B–B from 1.94 to 2.87 Å"], "cell_moment_muB": {"r²SCAN+rVV10": 1.0, "HSE06+D3(BJ)": 1.0, "rev-vdW-DF2": 1.0, "RPBE+D3(0)": 1.0}, "gap_between_the_cells_levels_at_Γ_eV": {"r²SCAN+rVV10": 0.47, "HSE06+D3(BJ)": 1.05}, "energy_of_deforming_the_sheet_alone_eV": 1.02}, "path": {"about": "From above to below, in r²SCAN+rVV10 on the quicker settings. Energies count from the landing from above, and the images' include the smearing's entropy. Images are only roughly relaxed, on springs, and can lie a few per cent over a saddle. Of two humps in a hop that mirror each other only one was climbed.", "steps": [{"minimum_eV": 0.0, "height_A": 1.2, "nearest_neighbours_A": {"B": [1.87, 1.87]}}, {"hop": "climbed", "top_eV": 0.81, "images_height_A": [1.2, 0.84, 0.46, 0.0, -0.47, -0.87, -1.2], "images_eV": [0.0, 0.23, 0.63, 0.81, 0.62, 0.22, 0.0], "images_cell_moment_muB": [1.0, 1.0, 1.0, 1.0, 1.0, 1.0, 1.0]}, {"minimum_eV": 0.0, "height_A": -1.2, "nearest_neighbours_A": {"B": [1.87, 1.87]}}], "crosses_this_far_from_the_axis_A": 0.5}, "structures": {"about": "Cartesian positions in Å, from r²SCAN+rVV10, of the guest and then of 24 of the sheet's atoms about its way.", "cell": [[14.99, 0.0, 0.0], [-7.495, 12.982, 0.0], [0.0, 0.0, 14.0]], "empty": ["B -1.98 2.48 0.00", "N -0.88 1.57 0.00", "N -1.92 3.93 0.01", "B 1.91 -3.95 0.01", "B 0.84 -1.61 0.00", "N 1.96 -2.52 0.01", "B 1.81 0.07 0.00", "N 3.16 -0.43 0.00", "B 0.48 2.24 -0.01", "N 1.76 1.56 -0.01", "N 0.55 3.78 -0.01", "B 3.23 -1.86 0.01", "B 4.38 0.32 0.00", "B 3.02 2.39 -0.01", "N 4.32 1.76 0.00", "N -4.36 -0.31 0.00", "N -3.00 -2.36 -0.01", "B -3.14 0.48 0.00", "N -1.80 -0.02 -0.01", "N -3.26 1.88 0.01", "B -0.56 -3.82 -0.01", "N 0.64 -4.62 0.00", "B -1.70 -1.53 -0.01", "N -0.47 -2.30 -0.01"], "landing_from_above": ["Cl 0.60 -0.35 1.46", "B -1.87 2.50 -0.08", "N -0.64 1.84 0.02", "N -1.88 3.97 -0.10", "B 1.88 -3.99 0.12", "B 0.61 -1.99 0.56", "N 1.89 -2.55 0.36", "B 2.03 0.46 0.56", "N 3.15 -0.36 0.36", "B 0.57 2.50 0.12", "N 1.88 1.82 0.29", "N 0.62 3.96 0.02", "B 3.14 -1.81 0.31", "B 4.40 0.37 0.13", "B 3.13 2.54 0.10", "N 4.37 1.80 0.06", "N -4.38 -0.36 -0.10", "N -3.12 -2.52 0.01", "B -3.10 0.37 -0.08", "N -1.91 -0.36 0.02", "N -3.14 1.81 -0.13", "B -0.63 -3.98 0.09", "N 0.62 -4.69 0.05", "B -1.88 -1.75 0.11", "N -0.63 -2.54 0.28"], "top_of_the_path": ["Cl 0.43 -0.25 0.01", "B -1.88 2.53 0.18", "N -0.65 1.93 0.42", "N -1.88 3.99 0.11", "B 1.88 -4.01 -0.15", "B 0.61 -1.99 -0.18", "N 1.89 -2.56 -0.12", "B 2.03 0.47 0.20", "N 3.16 -0.36 0.13", "B 0.59 2.55 0.34", "N 1.91 1.85 0.33", "N 0.63 4.00 0.24", "B 3.14 -1.81 0.00", "B 4.42 0.37 0.15", "B 3.16 2.57 0.26", "N 4.39 1.81 0.20", "N -4.40 -0.36 -0.10", "N -3.15 -2.54 -0.24", "B -3.13 0.37 -0.15", "N -1.99 -0.40 -0.38", "N -3.13 1.81 0.02", "B -0.64 -4.02 -0.26", "N 0.62 -4.71 -0.21", "B -1.91 -1.79 -0.32", "N -0.65 -2.58 -0.31"]}, "run_times": ["r²SCAN+rVV10 relaxations of the perfect sheet's unit in VASP, at eight lattice constants (2 atoms): 412 s on 8 vCPUs (AMD EPYC).", "r²SCAN+rVV10 relaxation in VASP, with any trials of other spin states, 6 runs (70 to 71 atoms): 876 to 7,278 s each on 16 vCPUs (AMD EPYC, Intel Xeon).", "a search for resting places and paths, by the learned potential PET-MAD-S 1.6 (71 atoms): 675 s on 8 vCPUs (AMD EPYC).", "r²SCAN+rVV10 relaxation of one image across its path, in VASP, 5 runs (71 atoms): 961 to 2,090 s each on 16 vCPUs (AMD EPYC).", "r²SCAN+rVV10 search for a saddle in VASP, with the guest's vibrations and any trials of other spin states there (71 atoms): 4,945 s on 16 vCPUs (Intel Xeon).", "single points in VASP, with any trials of other spin states, by r²SCAN+rVV10, rev-vdW-DF2, RPBE+D3(0), 3 runs (70 to 71 atoms): 1,344 to 3,489 s each on 16 vCPUs (AMD EPYC, Intel Xeon).", "single points in VASP, with any trials of other spin states, by r²SCAN+rVV10, HSE06+D3(BJ), 3 runs (70 to 71 atoms): 473 to 802 s each on 32 vCPUs (AMD EPYC, Intel Xeon).", "single points in VASP, with any trials of other spin states, by r²SCAN+rVV10 (70 atoms): 2,094 s on 16 vCPUs (Intel Xeon).", "the guest's vibrations by finite differences, in r²SCAN+rVV10, in VASP (71 atoms): 1,817 s on 16 vCPUs (Intel Xeon).", "single points in VASP, with any trials of other spin states, by r²SCAN+rVV10, rev-vdW-DF2, RPBE+D3(0), 2 runs (1 to 2 atoms): 132 to 431 s each on 8 vCPUs (AMD EPYC).", "single points in VASP, with any trials of other spin states, by r²SCAN+rVV10, HSE06+D3(BJ), 2 runs (1 to 2 atoms): 121 to 284 s each on 8 vCPUs (AMD EPYC).", "single points in VASP, with any trials of other spin states, by r²SCAN+rVV10 (1 atoms): 139 s on 8 vCPUs (AMD EPYC).", "r²SCAN+rVV10 relaxation in VASP, with any trials of other spin states (2 atoms): 203 s on 8 vCPUs (Intel Xeon)."]}